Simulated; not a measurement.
{"formula": "LiCrS2", "space_group": "P-3m1", "property": "magnetic ordering temperature, exchange couplings and magnons", "method": {"name": "r²SCAN fit to collinear orders' energies, with a classical Monte Carlo", "program": "The DFT code and UppASD 6.0.2", "known_error": "On insulators in our tests, it came within a quarter of the measured ordering temperature for 8 of 17, and was mostly too high."}, "notes": ["These values belong to the calculated collinear order, which may well not be the real one, and another order would have others.", "The couplings are from the energies of collinear orders, with the relaxed crystal held. 16 runs were made, in cells of up to 16 atoms. The k-meshes have 36 to 98 points. The order's distortion, which is averaged out of the structure, is left out of these runs too. It lowers the calculated order, so the model can understate that order's stability and its ordering temperature.", "The model leaves out anisotropy, which can hold a collinear order against a small gain.", "The Curie–Weiss temperature is much rougher than an ordering temperature, and can have the wrong sign where couplings compete.", "A coupling's neighbours are the number of such pairs that an atom of its first site has, on average.", "With the same couplings, quantum spins S would have mean-field and Curie–Weiss temperatures (S + 1)/S times as large as these classical ones.", "For Cr, Mn, Fe and Ni, r²SCAN's couplings are about 1.2 to 2.2 times too strong (judging by Alaei et al., arXiv:2504.15764). Classical spins order too low, which partly hides that in the temperature.", "The remaining notes are on the crystal's structure and ground state.", "r²SCAN can choose the wrong magnetic order, or give one to a crystal that really has none."], "caution": "Some of these results are doubtful; see the notes after them.", "values": {"neel_temperature_K": null, "mean_field_temperature_K": null, "curie_weiss_temperature_K": -42, "model_keeps_the_order": false, "magnon_bandwidth_meV": null, "mean_spins_with_what_they_induce_μB": {"Cr": 3.0}, "chief_couplings": [{"pair": "Cr–Cr", "distance_Å": 3.48, "neighbours": 6, "spins": "33% opposed", "J_meV": 0.16}, {"pair": "Cr–Cr", "distance_Å": 6.01, "neighbours": 2, "spins": "opposed", "J_meV": -0.6}, {"pair": "Cr–Cr", "distance_Å": 6.03, "neighbours": 6, "spins": "67% opposed", "J_meV": 0.13}, {"pair": "Cr–Cr", "distance_Å": 6.96, "neighbours": 6, "spins": "67% opposed", "J_meV": -1.9}]}, "measured": ["The measured magnetic order is antiferromagnetic, in a 120° pattern, at low temperature (quoted by Rasch et al., arXiv:0907.4850, 2009).", "The measured Néel temperature is 55 K (quoted by Ushakov et al., arXiv:1210.1337, 2012).", "A real order can be non-collinear, or repeat over a longer distance than any of the few arrangements that are calculated.", "Measured: Curie-Weiss temperature -276 K."], "structure": {"cell": {"a": 3.479, "c": 6.01}, "sites": [["Li", "1a", 0, 0, 0], ["Cr", "1b", 0, 0, 0.5], ["S", "2d", "1/3", "2/3", 0.2762]], "relaxed_in": "r²SCAN", "starting_structure": "a measured one from the Crystallography Open Database"}, "ground_state": {"method": "r²SCAN", "program": "dft", "energy_above_hull_meV_per_atom": 0, "magnetic_order": "antiferromagnetic"}, "notes_on_the_results": {"notes": ["They are fitted to E = −Σ J e·e over pairs of unit vectors, so a positive J favours parallel spins. There are 5 couplings, out to 7.0 Å, which take in those of longer bonds. Of the couplings, 1 is too small to tell from none, and taken as none. The fit misses the energies by 0.06 meV per spin, where those energies span 9.1 meV per spin.", "All of one atom's couplings add up to: Cr +5.05 meV. In such a sum each counts as positive where it favours this order. In the model, parallel spins lie 8.0 meV per spin above this order, with the structure held.", "Cooled in UppASD, the model ends in a spiral or canted state, 1.1 meV per spin below this order. That gain is 30.0% of the cooled state's energy. In that state the Cr–Cr pairs at 6.96 Å that are parallel in this order have a mean cosine of −0.50, and the Cr–Cr pairs at 6.96 Å that are opposed in this order have a mean cosine of −0.50.", "In a classical Monte Carlo (UppASD) the cooled state orders at 16 K, against 28 K in mean field. Since that state isn't the collinear order that was calculated, neither of its temperatures is given as a value.", "The remaining notes are on the crystal's structure and ground state.", "In its magnetic order, a distortion strains the crystal by up to 0.5% and shifts atoms by up to 0.03 Å, which is averaged out in the structure that is given.", "Without a U, the gap in r²SCAN of a compound with moments on an open d shell can be several times too narrow."]}, "run_times": {"this_property": ["r²SCAN single point, 16 runs (spin-polarised): from 6 s (8 atoms, 98 k-points) to 18 s (16 atoms, 36 k-points) on 4 vCPUs (AMD EPYC), summing to 3.3 min.", "UppASD, classical Heisenberg Monte Carlo temperature scan with the model's ground state (4 spins and 40 couplings per cell, supercells of some thousands of spins): 32 s on 16 vCPUs (Intel Xeon).", "Together these used 22 vCPU-minutes."]}}